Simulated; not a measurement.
{"formula": "Ba7SrAu3", "space_group": "P3m1", "property": "orbital make-up of the electronic states", "method": {"name": "r²SCAN+rVV10, with Löwdin's projections of the states", "program": "our DFT code", "known_error": "In our tests on 61 crystals, our DFT code and VASP agreed within 0.05 eV on a centre and 1 point on a share nine times in ten, but another choice of orbitals often changes a share by 10 to 60% of itself, and typically moves a centre by 0.1 eV, or by 0.3 for an early metal's d and 0.7 for a metal's p."}, "notes": ["Our DFT code projects the states on free atoms' orbitals, made orthogonal by Löwdin's method, and our own script averages over energy, so counts and shares are approximate.", "The values leave out spin–orbit coupling."], "caution": "Some of these results are doubtful; see the notes after them.", "structure": {"cell": {"a": 9.273, "c": 7.49}, "sites": [["Ba", "1a", 0, 0, 0], ["Ba", "3d", 0.4963, 0.5037, 0.0143], ["Ba", "3d", 0.8349, 0.1651, 0.5244], ["Sr", "1b", "1/3", "2/3", 0.5339], ["Au", "3d", 0.1696, 0.8304, 0.7629]], "relaxed_in": "r²SCAN+rVV10", "starting_structure": "a calculated one from the Alexandria database"}, "values": {"filled_shells": null, "shares_at_the_fermi_level_percent": null}, "ground_state": {"method": "r²SCAN+rVV10", "program": "our DFT code", "energy_above_hull_meV_per_atom": 20, "magnetic_order": "ferromagnetic", "kind_of_order_is_decided_in_this_method": false}, "notes_on_the_results": {"notes": ["A run for this analysis departs from the ground state's: a moment differs by 0.99 μB. So one of the two isn't converged, or they are in different states. For that reason its figures, which follow, don't count as the crystal's values. Filled states per atom, of the shells that this analysis covers, with their centre, and in brackets their mean energies around the 10% and the 90% mark: Ba 5p, 6.0 electrons at −14.63 eV (−14.79 to −14.42); Au 5d, 9.8 electrons at −4.98 eV (−5.08 to −4.87). Energies are from the Fermi level, and states are counted down to −12 eV, or −17 for Ba 5p. A shell may have gaps between its marks, and a little weight in a distant band can pull either one far out.", "A run for this analysis departs from the ground state's: a moment differs by 0.99 μB. So one of the two isn't converged, or they are in different states. For that reason its figures, which follow, don't count as the crystal's values. States at the Fermi level, per eV and per atom of each element: Ba 5d 0.894, Sr 4d 0.566 and Au 5d 0.028. So the states there are 65% Ba 5d, 6% Sr 4d, 1% Au 5d and 28% in other orbitals. The d shells of Ba and Sr are wide enough to take in part of their neighbours' states, so their shares can be too high. All the states, of both spins, per eV and atom: 0.872 at the Fermi level. Below it they average 0.786 over 0.3 eV and 0.679 over 1.5 eV, and above it 0.888 and 1.627. Within 1.5 eV of the Fermi level, and averaged over about 0.1 eV, that density is highest (2.33) at +1.00 eV. It is lowest (0.39) at −1.45 eV.", "The remaining notes are on the crystal's structure and ground state.", "The magnetic order is undecided, since a rougher run with opposed spins, which are slight within the atomic spheres, ended near or below parallel spins and wasn't followed up. DFT often gives a metal weak moments that the real one lacks, so this one's may not be real."]}, "run_times": {"this_property": ["Our DFT code, r²SCAN+rVV10 single point with density of states, 4 runs (11 atoms, 576-point k-mesh for the density of states, spin-polarised): from 7.2 min (5×5×5 k-mesh) to 13 min (7×7×7 k-mesh) on 16 vCPUs (AMD EPYC), summing to 38 min.", "Of these, the runs added for the analysis of the shells (methods run: r²SCAN+rVV10) used 4.7 vCPU-hours.", "Of these, the runs added for the analysis of the Fermi level (methods run: r²SCAN+rVV10) used 5.4 vCPU-hours.", "A calculation may also rest on runs that weren't added for it."]}}